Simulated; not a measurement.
{"formula": "K2NaSmCl6", "space_group": "P2_1/c", "property": "relaxed structure and formation energy", "method": {"name": "r²SCAN+rVV10", "program": "our DFT code"}, "notes": ["A learned potential took the relaxation's first steps, and DFT finished it. No distortion of lower symmetry was looked for, except any that an order of spins or orbitals brings, so the crystal may be unstable against one.", "The hull is built from a list of measured and predicted phases of these elements, in the same method. Most of those were relaxed by a learned potential and then loosely by DFT, which in a few left the potential's cell as it was.", "A label such as Cl1 counts that element's sites, in the structure's order.", "The formation energy is relative to bcc K, bcc Na, rhombohedral Sm and Cl₂ molecules.", "Sm is calculated as trivalent, with its 4f electrons held in the core, so their moment and levels are left out. Its PAW file is pslibrary's, regenerated with an added f projector that was set by agreement with VASP.", "Holding 4f in the core leaves false steps in formation energy from one lanthanide to the next. The energy above the hull mostly cancels these steps. A frozen 4f shell overstates the lanthanides' contraction. In our r²SCAN tests against measured cells, insulators' volumes were typically 2% too large with Pr or Nd and 1 to 2% too small with Dy to Tm, against 0.5% too large with Y, La or Lu. Sm's empty 4f level may really lie below the conduction band, and narrow the gap.", "The gap in r²SCAN+rVV10 is usually too narrow, unless a real 4f level lies inside it."], "values": {"formation_energy_eV_per_atom": -2.458, "energy_above_hull_meV_per_atom": 33, "band_gap_eV": 5.78, "gap_is_direct": false, "least_direct_gap_eV": 5.81, "density_g_per_cm3": 2.75, "volume_Å3_per_atom": 28.04, "magnetic_order_without_4f_moments": "none", "dimensions_of_bonding": 3, "is_polar": false, "nearest_neighbours_Å": {"Sm–Cl": 2.69, "Na–Cl": 2.74, "K–Cl": 3.1}, "neighbours": {"K": "8 Cl at 3.10 to 3.67 Å [1 more Cl at 4.23 Å]", "Na": "6 Cl (2 at 2.74, 2 at 2.77 and 2 at 2.78 Å) [NaCl₆ octahedron]", "Sm": "6 Cl (2 at 2.69 and 4 at 2.70 Å) [SmCl₆ octahedron]", "Cl1": "1 Sm at 2.70 Å, 1 Na at 2.78 Å and 3 K (1 at 3.12, 1 at 3.33 and 1 at 3.57 Å)", "Cl2": "1 Sm at 2.70 Å, 1 Na at 2.77 Å and 3 K (1 at 3.14, 1 at 3.33 and 1 at 3.67 Å)", "Cl3": "1 Sm at 2.69 Å, 1 Na at 2.74 Å and 2 K at 3.10 and 3.12 Å"}, "lowest_mixture_of_other_formulas": [{"formula": "K2SmCl5", "space_group": "Pnma", "share_of_atoms": 0.8, "formation_energy_eV_per_atom": -2.577, "structure_is_from": "the Materials Project"}, {"formula": "NaCl", "space_group": "Fm-3m", "share_of_atoms": 0.2, "formation_energy_eV_per_atom": -2.147, "structure_is_from": "the Materials Project"}], "energy_above_that_mixture_meV_per_atom": 33}, "structure": {"cell": {"a": 7.13, "b": 7.614, "c": 12.443, "beta": 123.88}, "sites": [["K", "4e", 0.2195, 0.0791, 0.7478], ["Na", "2a", 0, 0, 0], ["Sm", "2d", 0.5, 0, 0.5], ["Cl", "4e", 0.1391, 0.1908, 0.4465], ["Cl", "4e", 0.2592, 0.7013, 0.4441], ["Cl", "4e", 0.3613, 0.0319, 0.2511]], "relaxed_in": "r²SCAN+rVV10", "before_relaxation": {"source": "a calculated one from the Alexandria database", "space_group": "P2_1/c", "cell": {"a": 7.388, "b": 7.742, "c": 12.767, "beta": 124.26}, "sites": [["K", "4e", 0.2212, 0.0698, 0.7455], ["Na", "2a", 0, 0, 0], ["Sm", "2d", 0.5, 0, 0.5], ["Cl", "4e", 0.1532, 0.1954, 0.4476], ["Cl", "4e", 0.2513, 0.711, 0.4416], ["Cl", "4e", 0.3639, 0.0353, 0.2548]]}}, "notes_on_the_results": {"notes": ["Through its 6 Cl, Na shares corners with 6 Sm. Through its 6 Cl, Sm shares corners with 6 Na. That count leaves out K.", "Another structure of this formula, one from the Materials Project in space group Fm-3m, lies 62 meV per atom above the crystal.", "No moments survive from a start with parallel spins.", "The band gap is indirect, from Γ to the zone-boundary point k = (0.5, 0, 0). The least direct gap lies at the zone-boundary point k = (0.5, 0, 0). Here k is in the reciprocal axes of the conventional cell."], "on_the_method": {"known_error": "On compounds with a large volume per atom in our tests, it missed measured formation enthalpies by 0.06 eV per atom and volumes by 1.7% on average. Its competing phases and elements may have used any of our builds. Put on one zero, their energies agreed within 0.13 meV per atom in nine of ten, but about one magnetic run in fifty ended in another state."}}, "run_times": {"relaxation_and_ground_state": ["The learned potential PET-OMat, first guess at the structure, which DFT may not use (20 atoms): 8 s on 4 vCPUs (AMD EPYC).", "Our DFT code, r²SCAN+rVV10 single point, 2 runs (20 atoms): 10 s (24 k-points, spin-polarised) and 17 s (72 k-points) on 16 vCPUs (Intel Xeon).", "Our DFT code, r²SCAN+rVV10 relaxation (20 atoms, 24 k-points, 5 steps): 12 s on 16 vCPUs (Intel Xeon).", "Our DFT code, r²SCAN+rVV10 single point with band energies, 2 runs (20 atoms, 24 k-points): 9 s (bands at 21 k-points) and 20 s (bands at 54 k-points) on 16 vCPUs (AMD EPYC).", "Together these used 19 vCPU-minutes."]}}